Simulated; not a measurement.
{"property": "core-level binding energies and their shifts (XPS)", "molecule": "Zr(OEt)4", "molecule_name": "tetraethoxozirconium", "structure_from": "One conformer of a single free molecule, which r²SCAN+rVV10 in our DFT code relaxed from the learned potential OrbMol's. Some such vapours are largely dimers, and some of these compounds may never have been made.", "series": ["Core levels of compounds of Zr, as free molecules, changing the ligands", "Core levels of the compounds M(OEt)4, as free molecules, changing the central atom M"], "definition": "A binding energy is the energy that takes one electron out of that atom's core shell, with the other electrons relaxed and the nuclei held, as in the main line of an X-ray photoelectron spectrum (XPS). It counts from the vacuum level. A shift is this line less the other, so that a positive one is a higher binding energy. Its initial-state part is the change in the depth of the shell's Kohn–Sham level without a hole, and its final-state part is the rest, which is negative where the hole is better screened. Satellites, multiplets and vibrations are left out.", "method": "Plane-wave PAW DFT in VASP 6.6.1, in r²SCAN, HSE06, RPBE and PBEsol, all on that one structure, with a cutoff of 450 eV, real-space projectors, Gaussian smearing of 0.05 eV and a cube 20 Å wide, with the Coulomb kernel cut off. The PAW files are Zr_sv, C, O and H. Each energy is the difference of two self-consistent total energies, with and without the hole (ΔSCF). The hole is spherical and has no spin, and the rest of the core is frozen. The runs have no spin. The electron leaves the molecule. With a hole the bands' fillings are held, with few or no empty bands, so VASP's warnings of too few bands and of their order are expected. The energy is minimised until a step gains under 3 meV, or for at most 40 steps (twice, if those still gain over 30), in PBEsol from the ground state's orbitals, and then in each other functional from the last one's. That aims at the state which grows out of the ground state, though where the hole pulls an empty level down, electrons can drift into it. Charges are Bader's, from critic2, and count the hole's own. They're only a rough guide to a shift, since a hole makes its atom's basin swell, and the border between two atoms of one element moves easily.", "scale": "The calculation gives only differences, so each functional is made to match one measured line of each element, which no shift depends on: Zr 3d5/2 at 178.8 eV from the Fermi level in zirconium (as given by the X-Ray Data Booklet), with HSE06 made to match r²SCAN on ZrCl4 gas instead; C 1s at 290.84 eV in CH4 gas (as given by Wang and Chong, 2025); O 1s at 539.9 eV in H2O gas (as given by Ozaki et al., 2016). ", "known_errors": "Our lab check was on free molecules. r²SCAN missed 90 measured shifts between two gases or two atoms of one by 0.14 eV on average, or 7% of their mean size (HSE06 by 0.16 eV, RPBE by 0.21 eV and PBEsol by 0.17 eV), and by 0.8 at most, and had the right sign in 86 of the 86 of 0.2 eV or more. That met our own marks. It didn't cover all of this molecule's elements. A transition metal's own line in a compound is less sure: r²SCAN missed 6 measured shifts of Ti, Cr, Fe and Co between gases by 0.45 eV on average, or 18% (HSE06 by 0.30 eV). The scale of Zr is set in a metallic crystal, and carries over to other materials less well. On such scales r²SCAN's binding energies of gases were off from measurements by -0.1 to +0.1 eV for Sn, -1.2 to -0.3 eV for Ti, -1.1 to -0.3 eV for Cr, +0.3 to +0.4 eV for Fe and +0.2 to +0.9 eV for Co (at most 0.3%), and no other element was tested. A distance between such a line and another element's has that error too, and shifts between like compounds should be surer. On the molecules by which we chose the PAW files, r²SCAN's shifts differed on average from those of all-electron PySCF, whose whole core relaxes, by 0.05 eV for Zr (2%; 4 molecules; 0.05 eV in the final-state part alone), 0.05 eV for C (1%; 10 molecules; 0.03 eV in the final-state part alone) and 0.03 eV for O (2%; 8 molecules; 0.05 eV in the final-state part alone). A line also depends on its structure: bonds 0.02 Å shorter moved one molecule's Hf 4f by 0.22 eV.", "lines": [{"line": "Zr 3d5/2", "atom": "Zr1", "which_is": "Zr bonded to 4 O", "atoms_like_it_with_itself": 1, "bond_lengths_ang": {"O": [1.94, 1.94, 1.94, 1.94]}, "binding_energy_eV": {"r²SCAN": 186.72, "HSE06": 186.78, "RPBE": 186.44, "PBEsol": 186.39}, "shifts": [{"from": "free ZrCl4's Zr bonded to 4 Cl", "eV": {"r²SCAN": -2.63, "HSE06": -2.57, "RPBE": -2.55, "PBEsol": -2.56}, "initial-state_part_in_r²SCAN_eV": -2.82, "final-state_part_in_r²SCAN_eV": 0.19}], "in_r²SCAN": {"bader_charge_without_and_with_the_hole_e": [2.6, 2.64]}}, {"line": "C 1s", "atom": "C2", "which_is": "C bonded to 3 H and C", "atoms_like_it_with_itself": 4, "bond_lengths_ang": {"H": [1.09, 1.09, 1.09], "C": [1.52]}, "binding_energy_eV": {"r²SCAN": 290.32, "HSE06": 290.34, "RPBE": 290.27, "PBEsol": 290.34}, "shifts": [{"from": "free CH4's C bonded to 4 H", "eV": {"r²SCAN": -0.52, "HSE06": -0.5, "RPBE": -0.57, "PBEsol": -0.5}, "initial-state_part_in_r²SCAN_eV": 0.18, "final-state_part_in_r²SCAN_eV": -0.7}], "in_r²SCAN": {"bader_charge_without_and_with_the_hole_e": [-0.01, -1.11]}}, {"line": "C 1s", "atom": "C3", "which_is": "C bonded to 2 H, O and C", "atoms_like_it_with_itself": 4, "bond_lengths_ang": {"H": [1.1, 1.1], "O": [1.4], "C": [1.52]}, "binding_energy_eV": {"r²SCAN": 291.78, "HSE06": 291.83, "RPBE": 291.66, "PBEsol": 291.77}, "shifts": [{"from": "free CH4's C bonded to 4 H", "eV": {"r²SCAN": 0.94, "HSE06": 0.99, "RPBE": 0.82, "PBEsol": 0.93}, "initial-state_part_in_r²SCAN_eV": 1.75, "final-state_part_in_r²SCAN_eV": -0.81}], "in_r²SCAN": {"bader_charge_without_and_with_the_hole_e": [0.59, -0.52]}}, {"line": "O 1s", "atom": "O4", "which_is": "O bonded to C and Zr", "atoms_like_it_with_itself": 4, "bond_lengths_ang": {"C": [1.4], "Zr": [1.94]}, "binding_energy_eV": {"r²SCAN": 536.5, "HSE06": 536.49, "RPBE": 536.37, "PBEsol": 536.61}, "shifts": [{"from": "free H2O's O bonded to 2 H", "eV": {"r²SCAN": -3.4, "HSE06": -3.41, "RPBE": -3.53, "PBEsol": -3.29}, "initial-state_part_in_r²SCAN_eV": -0.84, "final-state_part_in_r²SCAN_eV": -2.56}], "in_r²SCAN": {"bader_charge_without_and_with_the_hole_e": [-1.26, -0.72]}}], "agreement_of_the_functionals": {"shifts_whose_sign_they_agree_on": 4, "shifts_whose_sign_they_disagree_on": 0, "their_mean_span": "0.14 eV, or 7% of the shifts' mean size"}, "structure": {"about": "In Å. The atoms with lines are numbered.", "atoms": ["Zr1 0.00 0.00 0.00", "C2 3.22 1.61 1.85", "C3 1.75 1.91 2.09", "O4 0.94 1.15 1.24", "C -3.14 1.61 -1.99", "C -1.66 1.81 -2.25", "O -0.89 1.08 -1.34", "H -3.74 2.18 -2.70", "H -3.41 0.55 -2.07", "H -3.40 1.95 -0.98", "H -1.41 1.49 -3.27", "H -1.40 2.87 -2.17", "C 3.60 -1.72 -0.69", "C 2.29 -1.98 -1.40", "O 1.27 -1.18 -0.86", "H 3.52 -1.95 0.37", "H 3.89 -0.67 -0.79", "H 4.40 -2.34 -1.12", "H 2.01 -3.03 -1.30", "H 2.38 -1.76 -2.47", "H 3.43 0.55 2.03", "H 3.49 1.84 0.82", "H 3.85 2.20 2.52", "H 1.55 2.97 1.92", "H 1.49 1.69 3.13", "C -3.66 -1.54 0.81", "C -2.36 -1.76 1.55", "O -1.31 -1.05 0.96", "H -3.92 -0.48 0.80", "H -3.57 -1.88 -0.22", "H -4.48 -2.10 1.28", "H -2.46 -1.44 2.60", "H -2.11 -2.83 1.57"]}, "run_times": ["the ground state of a molecule in VASP, in PBEsol and then RPBE and then r²SCAN and then HSE06 (33 atoms): 482 s on 16 vCPUs (Intel Xeon).", "a core hole of a molecule in VASP, in PBEsol and then RPBE and then r²SCAN and then HSE06, 4 runs (33 atoms): 428 to 754 s each on 16 vCPUs (AMD EPYC)."]}